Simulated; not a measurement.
{"formula": "IrAsP", "space_group": "P2_1", "property": "effective masses", "method": {"name": "r²SCAN without spin–orbit coupling or phonons, as the bare bands' conductivity masses, averaged over each edge's carriers at 300 K", "program": "The DFT code and BoltzTraP2 26.3.1", "known_error": "In our tests against HSE06 with spin–orbit coupling, r²SCAN's mean masses were 8% off for the electrons of 12 semiconductors and 13% off for the holes of nine, which were mostly too light."}, "notes": ["A carrier's mass is the harmonic mean over directions.", "The distance to the next band is the least at one k-point, among the states within 0.1 eV of the edge.", "Spin–orbit coupling on its heavy atoms can change the masses markedly.", "Spin–orbit coupling splits a degenerate valence top, and can make the holes' density-of-states mass lighter.", "Coordinates of k are in the reciprocal axes of the conventional cell."], "values": {"electron_mass_mₑ": 1.0, "electron_masses_by_direction_mₑ": {"at 4° from the normal to the bc plane": 0.69, "along b": 1.3, "at 4° from c": 1.4}, "electron_density_of_states_mass_mₑ": 1.0, "effective_density_of_conduction_states_at_300_K_per_cm3": 2.6e+19, "conduction_bottom_at": "Γ", "distance_to_the_next_conduction_band_eV": 0.92, "hole_mass_mₑ": 0.37, "hole_masses_by_direction_mₑ": {"at 18° from the normal to the bc plane": 1.2, "across that direction": 0.27}, "hole_density_of_states_mass_mₑ": 1.2, "effective_density_of_valence_states_at_300_K_per_cm3": 3.3e+19, "valence_top_at": "near k = (0.41, 0.49, −0.54)", "distance_to_the_next_valence_band_eV": 0.0}, "structure": {"cell": {"a": 5.934, "b": 5.947, "c": 6.034, "beta": 112.25}, "sites": [["Ir", "2a", 0.2196, 0, 0.4676], ["Ir", "2a", 0.2365, 0.5015, 0.9501], ["As", "2a", 0.1643, 0.8801, 0.0631], ["As", "2a", 0.3416, 0.3832, 0.3805], ["P", "2a", 0.162, 0.6332, 0.5663], ["P", "2a", 0.3464, 0.1274, 0.8761]], "relaxed_in": "r²SCAN", "starting_structure": "a calculated one from the Alexandria database"}, "ground_state": {"method": "r²SCAN", "program": "dft", "energy_above_hull_meV_per_atom": 37, "magnetic_order": "none"}, "notes_on_the_results": {"notes": ["Two bands meet at the valence top, to within 5 meV.", "The remaining notes are on the crystal's structure and ground state.", "The crystal lies 37 meV per atom above another structure of this formula, one from Alexandria in space group P2_1/c.", "At its size, the gap in r²SCAN is typically 20 to 40% too narrow, by our tests, and can be under half the real one."]}, "run_times": {"this_property": ["r²SCAN single point with band energies, 5 runs (12 atoms, 120 k-points): from 12 s (bands at 90 k-points) to 27 s (bands at 245 k-points) on 16 vCPUs (AMD EPYC), summing to 1.9 min.", "r²SCAN single point with band energies (12 atoms, 120 k-points, bands at 1 k-point): 18 s on 4 vCPUs (AMD EPYC).", "BoltzTraP2, band interpolation and Boltzmann transport (12 atoms, 6 bands, 578 irreducible k-points): 7 s on 4 vCPUs (AMD EPYC).", "Together these used 31 vCPU-minutes."]}}